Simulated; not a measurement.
{"formula": "RbEu2F7", "space_group": "Cmmm", "property": "effective masses", "method": {"name": "r²SCAN without spin–orbit coupling or phonons, as the bare bands' conductivity masses, averaged over each edge's carriers at 300 K", "program": "The DFT code and BoltzTraP2 26.3.1"}, "notes": ["A carrier's mass is the harmonic mean over directions.", "The distance to the next band is the least at one k-point, among the states within 0.1 eV of the edge.", "The masses are averaged over magnetic domains.", "A density-of-states mass is that of one band with both spins which would hold as many carriers.", "Spin–orbit coupling on its heavy atoms can change the masses markedly.", "The moments are held in their order, which a real crystal may have lost at 300 K. Another order, even of nearly the same energy, can halve or double a heavy mass.", "Values are capped at 50 mₑ. A heavier mass is only rough, and the interpolation's noise can make it far too light.", "The remaining notes are on the crystal's structure and ground state.", "r²SCAN puts Eu's filled 4f levels too high, which narrows the gap of a compound of divalent Eu or closes it, and its volume can be 5% too small. It also binds trivalent Eu too weakly, by about 0.6 eV for each Eu atom beyond its usual error, in our test against measurement.", "Beside the open 4f shell of trivalent Ce, Eu or Yb, the gap in r²SCAN usually opens at the 4f levels, and was 4 to 8 times too narrow in our tests on five oxides.", "r²SCAN can choose the wrong magnetic order, or give one to a crystal that really has none."], "caution": "Some of these results are doubtful; see the notes after them.", "structure": {"cell": {"a": 7.144, "b": 11.596, "c": 4.458}, "sites": [["Rb", "2a", 0, 0, 0], ["Eu", "4j", 0, 0.3075, 0.5], ["F", "2c", 0.5, 0, 0.5], ["F", "4i", 0, 0.2853, 0], ["F", "8q", 0.1896, 0.1444, 0.5]], "relaxed_in": "r²SCAN", "starting_structure": "a calculated one, made by putting other elements into a structure from the Materials Project or the Crystallography Open Database and relaxing it with the learned potential PET-OMat"}, "values": {"electron_mass_mₑ": "over 50", "electron_masses_by_direction_mₑ": {"along b": "over 50", "along a": "over 50", "along c": "over 50"}, "electron_density_of_states_mass_mₑ": 25, "effective_density_of_conduction_states_at_300_K_per_cm3": 3.2e+21, "distance_to_the_next_conduction_band_of_its_spin_eV": 0.0, "distance_to_the_conduction_bottom_of_the_other_spin_eV": 0.07, "hole_mass_mₑ": "over 50", "hole_masses_by_direction_mₑ": {"along b": "over 50", "along a": "over 50", "along c": "over 50"}, "hole_density_of_states_mass_mₑ": 26, "effective_density_of_valence_states_at_300_K_per_cm3": 3.4e+21, "distance_to_the_next_valence_band_of_its_spin_eV": 0.01, "distance_to_the_valence_top_of_the_other_spin_eV": 0.05}, "ground_state": {"method": "r²SCAN", "program": "dft", "energy_above_hull_meV_per_atom": 58, "magnetic_order": "ferrimagnetic", "kind_of_order_is_decided_in_this_method": false}, "notes_on_the_results": {"notes": ["Electrons: 1900 mₑ along b, 2800 along a and 4900 along c, with a harmonic mean of 2700. Their density-of-states mass, that of one band with both spins which would hold as many carriers as all their valleys do, is 25.3 mₑ. At the edge's own wavevector, the next band of its spin lies 0.04 eV higher. Among the states within 0.1 eV of the edge, that vertical distance falls to zero. The other spin's edge lies about 0.07 eV higher.", "Holes: 210 mₑ along b, 450 along a and 1900 along c, with a harmonic mean of 400. Their density-of-states mass, that of one band with both spins which would hold as many carriers as all their valleys do, is 26.2 mₑ. At the edge's own wavevector, the next band of its spin lies 0.04 eV lower. Among the states within 0.1 eV of the edge, that vertical distance falls to about 0.01 eV. The other spin's edge lies about 0.05 eV lower.", "The gap of these bands, 0.83 eV, is well under HSE06's, 4.69, so their edges may be other states than the real ones, or have other shapes.", "The magnetic cell is twice as large as the crystal's primitive cell. That folds the bands, so the next band can be the same one, brought from another wavevector.", "The remaining notes are on the crystal's structure and ground state.", "Its Eu has a moment of about 6 μB, which marks it as trivalent, or nearly so. The real trivalent ion has no moment in its ground state, since its orbital moment, which is left out here, cancels its spin. r²SCAN also puts its one empty majority-spin 4f level at or just above the Fermi level, which closes any real gap or makes it far too narrow.", "The magnetic order is undecided, since the states that were compared may fill their orbitals differently. Its opposed Eu moments are equal, as in an antiferromagnet, and it counts as ferrimagnetic only because the cell that was calculated lacks the symmetry that relates their sites in the structure that is given.", "In its magnetic order, a distortion shifts atoms by up to 0.04 Å, which is averaged out in the structure that is given."], "on_the_method": {"known_error": "We have no test on magnets or on bands as narrow as its electrons' and holes', whose masses depend strongly on the functional, and whose real carriers often hop as small polarons."}}, "run_times": {"this_property": ["r²SCAN single point with band energies, 5 runs (20 atoms, 126 k-points, spin-polarised): from 2.5 min (bands at 1 k-point) to 4.7 min (bands at 320 k-points) on 16 vCPUs (AMD EPYC), summing to 17 min.", "BoltzTraP2, band interpolation and Boltzmann transport (20 atoms, 16 bands, 45 irreducible k-points): 5 s on 4 vCPUs (AMD EPYC).", "Together these used 4.4 vCPU-hours."]}}